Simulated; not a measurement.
{"formula": "RhPd4Pt4", "space_group": "I4/mmm", "property": "magnetic ground state among collinear orders", "method": {"name": "r²SCAN", "program": "dft", "known_error": "On metals with no moment on V to Ni or in an f shell in our tests, it told rightly whether a magnet has a net moment or is an antiferromagnet in 4 of 7, gave moments to 7 of 18 that have no magnetic order, and made weak magnets' moments several times too large. Its competing phases and elements may have used any of our builds. Put on one zero, their energies agreed within 0.13 meV per atom in nine of ten, but about one magnetic run in fifty ended in another state."}, "notes": ["The moments are spins alone, and a site's is that within a sphere whose radius is about 0.4 of its atom's shortest bond.", "The values with spin–orbit coupling rest on a further run, with no atom moved and the spins started along c. All the others leave it out.", "The magnetic orders were compared without spin–orbit coupling, which is strong on Rh, and can change which is lowest.", "r²SCAN can give a metal moments that are too large, or that the real one lacks, and can choose the wrong order."], "caution": "Some of these results are doubtful; see the notes after them.", "values": {"magnetic_order": "ferromagnetic", "kind_of_order_is_decided_in_this_method": true, "net_moment_μB_per_formula_unit": 4.67, "magnetisation_T": 0.4, "site_moments_μB": {"Rh": 1.09, "Pd": 0.46, "Pt": 0.47}, "spin_polarisation_at_fermi_level_percent": -53, "with_spin_orbit": {"sizes_of_spin_moments_μB": {"Rh": 0.85, "Pd": 0.33, "Pt": 0.32}, "net_spin_moment_μB_per_formula_unit": 3.32}, "without_it_on_the_same_k_points": {"sizes_of_spin_moments_μB": {"Rh": 0.95, "Pd": 0.41, "Pt": 0.41}, "net_spin_moment_μB_per_formula_unit": 4.04}, "list_of_orders": [{"order": "parallel spins", "energy_meV_per_magnetic_atom": 0}, {"order": "spins opposed in none of the Rh–Rh pairs at 3.91 Å and all at 6.20 Å (0.9 μB on Rh, 0.1 μB on Pd and 0.1 μB on Pt)", "energy_meV_per_magnetic_atom": 114}, {"order": "spins opposed in all of the Rh–Rh pairs at 3.91 Å and half at 6.20 Å (0.4 μB on Rh, no moment on Pd and no moment on Pt)", "energy_meV_per_magnetic_atom": 124}, {"order": "no moments", "energy_meV_per_magnetic_atom": 135}]}, "structure": {"cell": {"a": 8.317, "c": 3.908}, "sites": [["Rh", "2a", 0, 0, 0], ["Pd", "8i", 0.3313, 0, 0], ["Pt", "8h", 0.3348, 0.3348, 0]], "relaxed_in": "r²SCAN", "starting_structure": "a calculated one from the Alexandria database"}, "ground_state": {"method": "r²SCAN", "program": "dft", "energy_above_hull_meV_per_atom": 23}, "notes_on_the_results": {"notes": ["By their coarse meshes of k-points, the list's energies can be several meV off.", "The polarisation is averaged over about 0.1 eV, and is negative since it favours the minority spin.", "This is the lowest state found from 11 collinear starts. The list's distances and energies, per Rh, are from rougher runs with fewer k-points, on the structure relaxed from parallel spins. With the two compared states relaxed and with the full k-points, the best other state lies 91 meV per Rh higher. Most of the moment lies outside the spheres of the atoms that count as magnetic, so these energies aren't couplings between those atoms' spins. The list leaves out further states, from +159 up."]}}